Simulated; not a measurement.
{"formula": "Ag3(SO4)F", "space_group": "P-43m", "property": "electronic permittivity and Born charges", "method": {"name": "HSE06 perturbation theory, with the ions held, on the structure from r²SCAN", "program": "dft", "known_error": "In our tests of HSE06 on 19 crystals without moments, the electronic permittivity was typically 2% from the measured one, and at worst 35% too low."}, "notes": ["The indices and the reflectance, at normal incidence, hold well below the gap and above the vibrations, and the polarisability is by Clausius and Mossotti's relation.", "Tensors have x along a and y in the plane of a and b, and a Born tensor is that of the atom at its site's listed position, with a row for each direction of the field.", "The structure's stability wasn't tested in HSE06.", "The remaining notes are on the crystal's structure and ground state.", "r²SCAN puts Cu's and Ag's filled d levels too high, so such a compound's gap is typically 0.8 to 1.5 eV too narrow, and can close."], "caution": "Some of these results are doubtful; see the notes after them.", "structure": {"cell": {"a": 4.995}, "sites": [["Ag", "3c", 0, 0.5, 0.5], ["S", "1a", 0, 0, 0], ["O", "4e", 0.1717, 0.1717, 0.1717], ["F", "1b", 0.5, 0.5, 0.5]], "relaxed_in": "r²SCAN", "starting_structure": "a calculated one, made by putting other elements into a structure from the Materials Project or the Crystallography Open Database and relaxing it with the learned potential PET-OMat"}, "values": {"electronic_permittivity": 3.14, "refractive_index": 1.77, "principal_refractive_indices": [1.773, 1.773, 1.773], "birefringence": 0.0, "reflectance_below_the_gap": 0.078, "electronic_polarisability_Å3_per_formula_unit": 12.4, "electronic_permittivity_tensor": [[3.14, 0, 0], [0, 3.14, 0], [0, 0, 3.14]], "born_charges_e": [{"site": "Ag", "mean": 1.41, "tensor": [[1.45, 0, 0], [0, 1.39, 0], [0, 0, 1.39]]}, {"site": "S", "mean": 3.93}, {"site": "O", "mean": -1.69, "tensor": [[-1.69, -0.53, -0.53], [-0.53, -1.69, -0.53], [-0.53, -0.53, -1.69]]}, {"site": "F", "mean": -1.39}]}, "ground_state": {"method": "r²SCAN", "program": "dft", "energy_above_hull_meV_per_atom": 7, "magnetic_order": "none"}, "notes_on_the_results": {"notes": ["Where the gap without exact exchange is narrow or closed, as it is here, HSE06's electronic permittivity can be far off."]}, "run_times": {"this_property": ["HSE06 single point (9 atoms, 32 k-points): 10 s on 16 vCPUs (AMD EPYC).", "HSE06 DFPT permittivity and Born charges with their ground state (9 atoms, 32 k-points, further k-points of its own for the field's response): 33 s on 16 vCPUs (AMD EPYC).", "Together these used 11 vCPU-minutes."]}}